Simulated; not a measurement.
{"material": "Rh(001) on Li₃PO₄(110) (lithiophosphate structure)", "family": "metal films on oxides and halides", "design": {"metal": "Rh(001)", "substrate": "Li3PO4(110)"}, "interface": "Rh(001) on Li₃PO₄(110) (lithiophosphate structure)", "metal_structure": "fcc", "model": "A clean film on a clean face, at 0 K. It is strained to a common cell with at least six of its atoms to a layer, and never to a smaller one or a multiple of that, even where the two lattices match, so it usually meets the face at many different sites. The work of adhesion is the work to part them, or twice the metal's surface energy if that is less. The contact angle follows from it by the Young–Dupré equation.", "method": "r²SCAN+rVV10 with PAW at 450 eV, in the DFT code. The learned potential PET-MAD searched for the face's reconstruction and the film's placing, and DFT relaxed the lowest that it found, with the ceramic's lower half held and the film's outer layers rigid. There is no dipole correction. Each material's crystal and surface energy, and an insulator's band edges, were calculated once beforehand, and aren't among this design's timed runs.", "check_against_measurements": {"summary": "The work of adhesion was compared with published wetting, mostly read at second hand (Harding 1970, Ogino 1973, Li 1992, Gladkikh 2015, and others). Nearly all is of liquid drops, whose works were divided by 0.78, the median ratio of the liquids' measured tensions to the calculated surface energies. On 46 pairs, changes were 0.73 J/m² off, against 0.84 for predicting none, but changes of substrate alone were no better than predicting none, and Fe, Co and Ni on silica came out about 1 J/m² too low. So the least change is supported only for a change of metal. A single contact angle, fitted to all pairs, does better, at 0.60. Pairs that reacted in the laboratory were left out, though some are allowed here, such as Ti on MgO. The angle was not scored, and the height and the barrier are unchecked. Three pairs that were found later, on Y₂O₃ and BaTiO₃, were missed by 0.4 to 0.6 J/m², and leave those figures nearly as they are. Only 16 of the listed crystals were compared, so the rest are unchecked, as are films of Sb, Bi and compounds.", "properties": {"work of adhesion": {"bar": "missed, with an error in a change of 0.73 J/m² where at most 0.45 was allowed, and 73% of signs right where 80% were needed", "least_change_taken_as_resolved": "0.8 J/m²"}}, "failed": {"a work of adhesion's change between two substrates": "an error in a change of 0.68 J/m², against a bar of 0.45 and 0.60 for predicting no change"}}, "work_of_adhesion_J_per_m2": 0.62, "work_to_part_J_per_m2": 0.62, "work_to_part_before_sides_relax_J_per_m2": 0.73, "work_to_part_by_PET_MAD_J_per_m2": 0.29, "given_back_as_sides_relax_J_per_m2": {"film": 0.05, "ceramic": 0.06}, "contact_angle_degrees": 143, "metal_surface_energy_J_per_m2": 3.08, "ceramic_surface_energy_mean_of_both_faces_J_per_m2": 0.68, "first_layer_above_highest_ceramic_atom_angstrom": 2.22, "first_layer_to_nearest_ceramic_atom": {"Rh–Li": {"least_angstrom": 2.55, "mean_angstrom": 2.98, "film_atoms": 16, "film_atoms_near_the_least": 7, "near_means_within_angstrom": 0.35}, "Rh–O": {"least_angstrom": 2.2, "mean_angstrom": 3.1, "film_atoms": 16, "film_atoms_near_the_least": 3, "near_means_within_angstrom": 0.35}, "Rh–P": {"least_angstrom": 3.37, "mean_angstrom": 4.08, "film_atoms": 16, "film_atoms_near_the_least": 3, "near_means_within_angstrom": 0.35}}, "in_the_top_angstrom_of_a_cell_of_the_bare_face": "3 Li and 3 O", "area_angstrom2": 115.2, "film_principal_strains": [0.0444, -0.039], "angle_as_laid_between_film_shortest_in_plane_bond_and_face_shortest_repeat_degrees": 22.5, "k_mesh": [3, 2, 1], "electron_barrier_with_HSE06_edges_eV": 4.81, "ceramic_HSE06_gap_on_its_mesh_eV": 8.09, "barrier_range_over_the_middle_atoms_eV": 0.33, "barrier_definition": "The bulk's HSE06 conduction edge, lined up on the electrostatic potential at the slab's middle atoms, less the slab's r²SCAN+rVV10 Fermi level. The range is the span of those atoms' line-ups. That span is between single sites of a thin, relaxed slab, and isn't the mean's error. In 173 test designs the innermost atoms alone moved the mean by at most about 0.25 eV.", "bulk_HSE06_and_r2SCAN_edges_seconds_on_16_CPUs": 37, "crystals": ["Li₃PO₄ is indexed in Pmn21, with a = 6.056 Å, b = 5.193 Å, c = 4.814 Å, as DFT relaxed it. It started from the Crystallography Open Database's entry 9012500, which PET-MAD relaxed first."], "structure_relaxed_by_PET_MAD": {"cell_angstrom": [[-7.978, 4.814, 0.0], [-7.978, -9.628, 0.0], [0.0, 0.0, 29.747]], "elements": ["Li", "Li", "Li", "O", "O", "O", "Li", "Li", "Li", "O", "O", "O", "Li", "Li", "Li", "O", "O", "O", "P", "P", "P", "O", "O", "O", "O", "O", "O", "P", "P", "P", "O", "O", "O", "Li", "Li", "Li", "O", "O", "O", "Li", "Li", "Li", "O", "O", "O", "Li", "Li", "Li", "Li", "Li", "Li", "O", "O", "O", "Li", "Li", "Li", "O", "O", "O", "Li", "Li", "Li", "O", "O", "O", "P", "P", "P", "O", "O", "O", "O", "O", "O", "P", "P", "P", "O", "O", "O", "Li", "Li", "Li", "O", "O", "O", "Li", "Li", "Li", "O", "O", "O", "Li", "Li", "Li", "Li", "Li", "Li", "O", "O", "O", "Li", "Li", "Li", "O", "O", "O", "Li", "Li", "Li", "O", "O", "O", "P", "P", "P", "O", "O", "O", "O", "O", "O", "P", "P", "P", "O", "O", "O", "Li", "Li", "Li", "O", "O", "O", "Li", "Li", "Li", "O", "O", "O", "Li", "Li", "Li", "Rh", "Rh", "Rh", "Rh", "Rh", "Rh", "Rh", "Rh", "Rh", "Rh", "Rh", "Rh", "Rh", "Rh", "Rh", "Rh", "Rh", "Rh", "Rh", "Rh", "Rh", "Rh", "Rh", "Rh", "Rh", "Rh", "Rh", "Rh", "Rh", "Rh", "Rh", "Rh", "Rh", "Rh", "Rh", "Rh", "Rh", "Rh", "Rh", "Rh", "Rh", "Rh", "Rh", "Rh", "Rh", "Rh", "Rh", "Rh", "Rh", "Rh", "Rh", "Rh", "Rh", "Rh", "Rh", "Rh", "Rh", "Rh", "Rh", "Rh", "Rh", "Rh", "Rh", "Rh"], "positions_angstrom": [[-8.407, -2.452, 5.5], [-8.407, -7.266, 5.5], [-8.407, 2.362, 5.5], [-8.675, -4.318, 5.542], [-8.675, -9.132, 5.542], [-8.675, 0.496, 5.542], [-6.888, -4.865, 5.764], [-14.866, -4.865, 5.764], [-6.888, -0.051, 5.764], [-6.638, -6.725, 5.896], [-6.638, 2.904, 5.896], [-6.638, -1.911, 5.896], [-11.325, -2.441, 6.387], [-11.325, -7.255, 6.387], [-3.347, -2.441, 6.387], [-11.059, -4.286, 6.429], [-3.081, 0.528, 6.429], [-11.059, 0.528, 6.429], [-9.641, -0.01, 6.629], [-9.641, -4.824, 6.629], [-1.663, -0.01, 6.629], [-9.677, -1.566, 6.589], [-9.677, -6.38, 6.589], [-1.699, -1.566, 6.589], [-14.112, -3.981, 7.226], [-6.134, 0.833, 7.226], [-6.134, -3.981, 7.226], [-6.155, -7.252, 7.259], [-6.155, 2.376, 7.259], [-6.155, -2.438, 7.259], [-12.704, -1.925, 7.559], [-12.704, -6.739, 7.559], [-4.726, -1.925, 7.559], [-4.468, -4.806, 7.633], [-12.446, -4.806, 7.633], [-4.468, 0.008, 7.633], [-9.121, -4.382, 8.03], [-1.143, 0.432, 8.03], [-9.121, 0.432, 8.03], [-9.005, -2.399, 8.252], [-9.005, -7.213, 8.252], [-9.005, 2.416, 8.252], [-7.118, -6.779, 8.376], [-7.118, 2.849, 8.376], [-7.118, -1.965, 8.376], [-7.283, -4.808, 8.583], [-15.261, -4.808, 8.583], [-7.283, 0.006, 8.583], [-11.905, -2.409, 9.32], [-11.905, -7.223, 9.32], [-3.927, -2.409, 9.32], [-12.075, -4.366, 9.508], [-4.097, 0.448, 9.508], [-4.097, -4.366, 9.508], [-10.184, -0.006, 9.596], [-10.184, -4.82, 9.596], [-2.206, -0.006, 9.596], [-10.039, -1.944, 9.834], [-10.039, -6.758, 9.834], [-2.061, -1.944, 9.834], [-6.733, -7.229, 10.225], [-6.733, 2.399, 10.225], [-6.733, -2.415, 10.225], [-14.463, -4.346, 10.342], [-6.485, 0.468, 10.342], [-6.485, -4.346, 10.342], [-5.052, -4.86, 10.616], [-13.03, -4.86, 10.616], [-5.052, -0.046, 10.616], [-13.049, -1.589, 10.638], [-13.049, -6.403, 10.638], [-5.071, -1.589, 10.638], [-9.538, -3.999, 11.191], [-1.556, 0.818, 11.187], [-9.536, 0.815, 11.188], [-9.551, -2.458, 11.212], [-9.553, -7.269, 11.211], [-9.556, 2.355, 11.212], [-8.115, -1.953, 11.49], [-8.123, -6.751, 11.493], [-8.123, 2.872, 11.487], [-7.87, -4.817, 11.615], [-15.853, -4.827, 11.59], [-7.877, -0.029, 11.576], [-12.542, -4.358, 11.997], [-4.566, 0.461, 12.0], [-4.57, -4.346, 11.998], [-12.379, -2.421, 12.212], [-4.41, 2.403, 12.231], [-4.418, -2.414, 12.239], [-10.498, -1.96, 12.325], [-10.506, -6.782, 12.326], [-2.532, -1.973, 12.327], [-10.676, -0.002, 12.535], [-10.678, -4.818, 12.529], [-2.701, -0.009, 12.517], [-7.323, -7.207, 13.246], [-7.313, 2.373, 13.213], [-7.315, -2.407, 13.267], [-15.473, -4.371, 13.434], [-7.473, 0.404, 13.395], [-7.479, -4.369, 13.483], [-5.583, -4.836, 13.568], [-13.573, -4.806, 13.553], [-5.564, 0.006, 13.58], [-13.446, -1.974, 13.749], [-5.482, 2.835, 13.844], [-5.465, -1.958, 13.88], [-10.115, -2.396, 14.199], [-10.098, -7.228, 14.187], [-2.141, -2.421, 14.208], [-9.882, -4.329, 14.285], [-1.91, 0.443, 14.281], [-9.846, 0.469, 14.313], [-8.405, -0.042, 14.549], [-8.457, -4.836, 14.589], [-0.472, -0.063, 14.538], [-8.438, -1.583, 14.621], [-8.462, -6.378, 14.634], [-8.445, 3.208, 14.557], [-12.905, -3.975, 15.175], [-4.836, 0.849, 15.243], [-4.867, -4.02, 15.207], [-12.941, -2.424, 15.146], [-4.876, 2.396, 15.2], [-4.904, -2.48, 15.226], [-11.524, -1.9, 15.386], [-11.459, -6.658, 15.382], [-3.514, -1.901, 15.475], [-11.179, -0.078, 15.621], [-11.22, -4.79, 15.575], [-3.17, -0.035, 15.665], [-7.959, -9.184, 15.907], [-7.831, 0.512, 15.864], [-7.977, -4.271, 15.948], [-7.781, -7.318, 16.129], [-7.701, 2.381, 16.062], [-7.79, -2.391, 16.2], [-5.955, -6.712, 16.206], [-5.83, 2.927, 16.33], [-5.893, -2.03, 16.362], [-6.214, -4.824, 16.352], [-14.147, -4.83, 16.272], [-6.086, -0.058, 16.307], [-12.784, -0.371, 18.65], [-15.336, -1.58, 18.676], [-17.818, -2.764, 18.623], [-8.855, 4.45, 18.587], [-11.319, 3.252, 18.582], [-13.822, 2.053, 18.485], [-16.376, 0.822, 18.513], [-18.814, -0.37, 18.63], [-21.306, -1.568, 18.488], [-12.343, 5.631, 18.637], [-14.859, 4.463, 18.732], [-17.33, 3.267, 18.636], [-19.809, 2.025, 18.605], [-14.343, -3.957, 18.712], [-15.857, 6.843, 18.701], [-10.336, 0.838, 18.643], [-11.088, -0.976, 20.49], [-13.564, -2.154, 20.47], [-16.113, -3.386, 20.48], [-7.096, 3.844, 20.443], [-9.614, 2.659, 20.466], [-12.112, 1.437, 20.434], [-14.568, 0.279, 20.409], [-17.062, -0.968, 20.461], [-19.595, -2.173, 20.436], [-10.597, 5.05, 20.453], [-13.072, 3.848, 20.458], [-15.594, 2.621, 20.441], [-18.064, 1.427, 20.434], [-20.572, 0.217, 20.447], [-14.073, 6.26, 20.476], [-16.609, 5.041, 20.501], [-12.841, -0.368, 22.353], [-15.335, -1.572, 22.353], [-17.828, -2.775, 22.353], [-8.852, 4.446, 22.353], [-11.346, 3.243, 22.353], [-13.839, 2.039, 22.353], [-16.332, 0.836, 22.353], [-18.825, -0.368, 22.353], [-21.318, -1.572, 22.353], [-12.343, 5.65, 22.353], [-14.836, 4.446, 22.353], [-17.329, 3.243, 22.353], [-19.822, 2.039, 22.353], [-14.337, -3.978, 22.353], [-15.833, 6.853, 22.353], [-10.348, 0.836, 22.353], [-11.096, -0.97, 24.247], [-13.589, -2.173, 24.247], [-16.082, -3.377, 24.247], [-7.107, 3.844, 24.247], [-9.6, 2.641, 24.247], [-12.094, 1.437, 24.247], [-14.587, 0.234, 24.247], [-17.08, -0.97, 24.247], [-19.573, -2.173, 24.247], [-10.598, 5.048, 24.247], [-13.091, 3.844, 24.247], [-15.584, 2.641, 24.247], [-18.077, 1.437, 24.247], [-20.57, 0.234, 24.247], [-14.088, 6.251, 24.247], [-16.581, 5.048, 24.247]]}, "structure_relaxed_by_DFT": {"cell_angstrom": [[-7.978, 4.814, 0.0], [-7.978, -9.628, 0.0], [0.0, 0.0, 29.747]], "elements": ["Li", "Li", "Li", "O", "O", "O", "Li", "Li", "Li", "O", "O", "O", "Li", "Li", "Li", "O", "O", "O", "P", "P", "P", "O", "O", "O", "O", "O", "O", "P", "P", "P", "O", "O", "O", "Li", "Li", "Li", "O", "O", "O", "Li", "Li", "Li", "O", "O", "O", "Li", "Li", "Li", "Li", "Li", "Li", "O", "O", "O", "Li", "Li", "Li", "O", "O", "O", "Li", "Li", "Li", "O", "O", "O", "P", "P", "P", "O", "O", "O", "O", "O", "O", "P", "P", "P", "O", "O", "O", "Li", "Li", "Li", "O", "O", "O", "Li", "Li", "Li", "O", "O", "O", "Li", "Li", "Li", "Li", "Li", "Li", "O", "O", "O", "Li", "Li", "Li", "O", "O", "O", "Li", "Li", "Li", "O", "O", "O", "P", "P", "P", "O", "O", "O", "O", "O", "O", "P", "P", "P", "O", "O", "O", "Li", "Li", "Li", "O", "O", "O", "Li", "Li", "Li", "O", "O", "O", "Li", "Li", "Li", "Rh", "Rh", "Rh", "Rh", "Rh", "Rh", "Rh", "Rh", "Rh", "Rh", "Rh", "Rh", "Rh", "Rh", "Rh", "Rh", "Rh", "Rh", "Rh", "Rh", "Rh", "Rh", "Rh", "Rh", "Rh", "Rh", "Rh", "Rh", "Rh", "Rh", "Rh", "Rh", "Rh", "Rh", "Rh", "Rh", "Rh", "Rh", "Rh", "Rh", "Rh", "Rh", "Rh", "Rh", "Rh", "Rh", "Rh", "Rh", "Rh", "Rh", "Rh", "Rh", "Rh", "Rh", "Rh", "Rh", "Rh", "Rh", "Rh", "Rh", "Rh", "Rh", "Rh", "Rh"], "positions_angstrom": [[-8.407, -2.452, 5.5], [-8.407, -7.266, 5.5], [-8.407, 2.362, 5.5], [-8.675, -4.318, 5.542], [-8.675, -9.132, 5.542], [-8.675, 0.496, 5.542], [-6.888, -4.865, 5.764], [-14.866, -4.865, 5.764], [-6.888, -0.051, 5.764], [-6.638, -6.725, 5.896], [-6.638, 2.904, 5.896], [-6.638, -1.911, 5.896], [-11.325, -2.441, 6.387], [-11.325, -7.255, 6.387], [-3.347, -2.441, 6.387], [-11.059, -4.286, 6.429], [-3.081, 0.528, 6.429], [-11.059, 0.528, 6.429], [-9.641, -0.01, 6.629], [-9.641, -4.824, 6.629], [-1.663, -0.01, 6.629], [-9.677, -1.566, 6.589], [-9.677, -6.38, 6.589], [-1.699, -1.566, 6.589], [-14.112, -3.981, 7.226], [-6.134, 0.833, 7.226], [-6.134, -3.981, 7.226], [-6.155, -7.252, 7.259], [-6.155, 2.376, 7.259], [-6.155, -2.438, 7.259], [-12.704, -1.925, 7.559], [-12.704, -6.739, 7.559], [-4.726, -1.925, 7.559], [-4.468, -4.806, 7.633], [-12.446, -4.806, 7.633], [-4.468, 0.008, 7.633], [-9.121, -4.382, 8.03], [-1.143, 0.432, 8.03], [-9.121, 0.432, 8.03], [-9.005, -2.399, 8.252], [-9.005, -7.213, 8.252], [-9.005, 2.416, 8.252], [-7.118, -6.779, 8.376], [-7.118, 2.849, 8.376], [-7.118, -1.965, 8.376], [-7.283, -4.808, 8.583], [-15.261, -4.808, 8.583], [-7.283, 0.006, 8.583], [-11.905, -2.409, 9.32], [-11.905, -7.223, 9.32], [-3.927, -2.409, 9.32], [-12.075, -4.366, 9.508], [-4.097, 0.448, 9.508], [-4.097, -4.366, 9.508], [-10.184, -0.006, 9.596], [-10.184, -4.82, 9.596], [-2.206, -0.006, 9.596], [-10.039, -1.944, 9.834], [-10.039, -6.758, 9.834], [-2.061, -1.944, 9.834], [-6.733, -7.229, 10.225], [-6.733, 2.399, 10.225], [-6.733, -2.415, 10.225], [-14.463, -4.346, 10.342], [-6.485, 0.468, 10.342], [-6.485, -4.346, 10.342], [-5.052, -4.86, 10.616], [-13.03, -4.86, 10.616], [-5.052, -0.046, 10.616], [-13.049, -1.589, 10.638], [-13.049, -6.403, 10.638], [-5.071, -1.589, 10.638], [-9.538, -3.999, 11.199], [-1.554, 0.82, 11.193], [-9.538, 0.815, 11.193], [-9.553, -2.455, 11.213], [-9.553, -7.265, 11.212], [-9.557, 2.358, 11.212], [-8.116, -1.951, 11.492], [-8.122, -6.746, 11.497], [-8.124, 2.876, 11.488], [-7.868, -4.81, 11.627], [-15.852, -4.821, 11.598], [-7.878, -0.024, 11.577], [-12.542, -4.354, 11.997], [-4.565, 0.465, 11.998], [-4.571, -4.342, 11.998], [-12.382, -2.417, 12.213], [-4.409, 2.406, 12.226], [-4.417, -2.408, 12.236], [-10.501, -1.955, 12.327], [-10.505, -6.774, 12.328], [-2.532, -1.968, 12.33], [-10.679, 0.001, 12.537], [-10.681, -4.814, 12.537], [-2.704, -0.008, 12.514], [-7.324, -7.202, 13.254], [-7.314, 2.376, 13.215], [-7.31, -2.398, 13.267], [-15.472, -4.36, 13.454], [-7.471, 0.414, 13.397], [-7.476, -4.354, 13.515], [-5.58, -4.829, 13.563], [-13.575, -4.804, 13.547], [-5.565, 0.021, 13.574], [-13.446, -1.956, 13.751], [-5.481, 2.849, 13.829], [-5.448, -1.939, 13.882], [-10.122, -2.382, 14.207], [-10.096, -7.226, 14.186], [-2.146, -2.417, 14.22], [-9.882, -4.315, 14.304], [-1.914, 0.444, 14.279], [-9.846, 0.475, 14.312], [-8.406, -0.033, 14.55], [-8.462, -4.829, 14.612], [-0.48, -0.063, 14.548], [-8.436, -1.577, 14.611], [-8.464, -6.371, 14.642], [-8.446, 3.208, 14.556], [-12.907, -3.969, 15.159], [-4.838, 0.859, 15.222], [-4.86, -4.018, 15.188], [-12.942, -2.416, 15.146], [-4.871, 2.407, 15.181], [-4.901, -2.478, 15.227], [-11.529, -1.892, 15.404], [-11.453, -6.653, 15.367], [-3.515, -1.9, 15.51], [-11.172, -0.058, 15.64], [-11.228, -4.779, 15.58], [-3.185, -0.024, 15.647], [-7.98, -9.191, 15.93], [-7.832, 0.516, 15.867], [-7.983, -4.272, 15.985], [-7.803, -7.315, 16.125], [-7.71, 2.39, 16.068], [-7.806, -2.381, 16.177], [-5.964, -6.717, 16.211], [-5.828, 2.938, 16.309], [-5.908, -2.039, 16.353], [-6.196, -4.825, 16.308], [-14.152, -4.824, 16.238], [-6.08, -0.055, 16.268], [-12.789, -0.371, 18.604], [-15.348, -1.593, 18.632], [-17.815, -2.765, 18.582], [-8.853, 4.452, 18.532], [-11.31, 3.236, 18.55], [-13.813, 2.053, 18.449], [-16.368, 0.811, 18.455], [-18.832, -0.374, 18.598], [-21.338, -1.603, 18.447], [-12.332, 5.626, 18.594], [-14.854, 4.465, 18.67], [-17.334, 3.259, 18.598], [-19.794, 2.038, 18.567], [-14.316, -3.964, 18.668], [-15.863, 6.847, 18.671], [-10.338, 0.824, 18.6], [-11.086, -0.97, 20.449], [-13.561, -2.157, 20.426], [-16.098, -3.385, 20.436], [-7.093, 3.847, 20.406], [-9.606, 2.657, 20.434], [-12.119, 1.432, 20.396], [-14.569, 0.272, 20.378], [-17.066, -0.97, 20.42], [-19.593, -2.178, 20.397], [-10.59, 5.049, 20.415], [-13.066, 3.852, 20.414], [-15.588, 2.619, 20.4], [-18.051, 1.43, 20.399], [-20.561, 0.221, 20.418], [-14.068, 6.257, 20.433], [-16.597, 5.036, 20.454], [-12.836, -0.367, 22.312], [-15.33, -1.571, 22.312], [-17.823, -2.774, 22.312], [-8.848, 4.447, 22.312], [-11.341, 3.243, 22.312], [-13.834, 2.04, 22.312], [-16.327, 0.836, 22.312], [-18.82, -0.367, 22.312], [-21.313, -1.571, 22.312], [-12.338, 5.65, 22.312], [-14.831, 4.447, 22.312], [-17.324, 3.243, 22.312], [-19.817, 2.04, 22.312], [-14.332, -3.978, 22.312], [-15.828, 6.854, 22.312], [-10.343, 0.836, 22.312], [-11.091, -0.969, 24.206], [-13.584, -2.173, 24.206], [-16.078, -3.376, 24.206], [-7.102, 3.845, 24.206], [-9.596, 2.641, 24.206], [-12.089, 1.438, 24.206], [-14.582, 0.234, 24.206], [-17.075, -0.969, 24.206], [-19.568, -2.173, 24.206], [-10.593, 5.048, 24.206], [-13.086, 3.845, 24.206], [-15.579, 2.641, 24.206], [-18.072, 1.438, 24.206], [-20.565, 0.234, 24.206], [-14.083, 6.252, 24.206], [-16.576, 5.048, 24.206]]}, "run_times": ["search of a film's placings with PET-MAD (208 atoms): 129 s on 16 vCPUs (Intel Xeon).", "r²SCAN+rVV10 relaxation of a slab, 5 runs (64 to 208 atoms): 64 to 528 s each on 16 vCPUs (AMD EPYC, Intel Xeon).", "r²SCAN+rVV10 levels of a slab (208 atoms): 116 s on 16 vCPUs (AMD EPYC)."]}